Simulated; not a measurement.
{"formula": "AgTe2Se3", "space_group": "Immm", "property": "plasma frequency and Fermi velocity", "method": {"name": "r²SCAN+rVV10", "program": "The DFT code and BoltzTraP2 26.3.1", "known_error": "In our tests on 28 metals, its plasma frequencies missed the measured ones by 13% in the median and were mostly too high, most of all in the magnets Fe and FeSn, at 1.7 and 2.6 times the measured."}, "notes": ["BoltzTraP2 interpolated the bands from 4847 irreducible k-points. The sums over the Fermi surface are at 300 K, without spin–orbit coupling. The plasma frequency is Drude's, unscreened. All electrons are taken to have one mean free path λ, which isn't calculated. Correlations that make electrons heavier are left out."], "caution": "The crystal's structure or ground state is in some doubt; see the notes after the results.", "values": {"plasma_frequency_eV": 5.25, "rms_fermi_velocity_1e5_m_per_s": 7.95, "resistivity_times_mean_free_path_1e-16_ohm_m2": 15.5, "lowest_plasma_frequency_eV": 4.38, "highest_plasma_frequency_eV": 6.23, "resistivity_times_mean_free_path_along_best_axis_1e-16_ohm_m2": 12.5, "resistivity_times_mean_free_path_along_worst_axis_1e-16_ohm_m2": 19.4}, "structure": {"cell": {"a": 3.991, "b": 5.663, "c": 13.179}, "sites": [["Ag", "2a", 0, 0, 0], ["Te", "4i", 0, 0, 0.3435], ["Se", "2d", 0.5, 0, 0.5], ["Se", "4j", 0.5, 0, 0.1396]], "relaxed_in": "r²SCAN+rVV10", "starting_structure": "a calculated one from the Alexandria database"}, "ground_state": {"method": "r²SCAN+rVV10", "program": "dft", "energy_above_hull_meV_per_atom": 71, "magnetic_order": "none"}, "notes_on_the_results": {"notes": ["The plasma frequency is 6.23 eV along b, 4.98 along c and 4.38 along a, with a root mean square of 5.25. On their own k-mesh, these sums have 0.41 states per eV and atom at the Fermi level.", "The resistivity times λ is 12.5 × 10⁻¹⁶ Ω m² along b, 16.0 along c and 19.4 along a, with a harmonic mean of 15.5.", "The remaining notes are on the crystal's structure and ground state.", "Another structure of this formula, one from Alexandria in space group I4/mmm, lies 27 meV per atom below the crystal."]}, "run_times": {"this_property": ["r²SCAN+rVV10 single point with band energies (6 atoms, 320 k-points, bands at 93 k-points): 32 s on 4 vCPUs (Intel Xeon).", "r²SCAN+rVV10 single point with band energies, 10 runs (6 atoms, 320 k-points): from 9 s (bands at 249 k-points) to 42 s (bands at 1,616 k-points) on 16 vCPUs, summing to 3.3 min.", "BoltzTraP2, band interpolation and Boltzmann transport, 4 runs (6 atoms): from 6 s (4 bands, 93 irreducible k-points) to 17 s (5 bands, 1,734 irreducible k-points) on 4 vCPUs (AMD EPYC), summing to 41 s.", "BoltzTraP2, band interpolation and Boltzmann transport (6 atoms, 5 bands, 4,847 irreducible k-points): 70 s on 32 vCPUs (AMD EPYC).", "Together these used 95 vCPU-minutes."]}}